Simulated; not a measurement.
{"formula": "PbTiO3", "space_group": "P4mm", "property": "a dopant's or impurity's charge states, levels and formation energy", "of": {"defect": "Ni on Ti's site"}, "series": ["Guests on Ti's site in PbTiO3 (P4mm)", "Ni on Ti's site in different crystals"], "results": {"r²SCAN": {"method": {"name": "r²SCAN supercell at one k-point, searched from several starting structures in PBEsol, corrected for its size, and set against HSE06's band edges, with the energies of the states that are stable or nearly so from a larger supercell of 115 atoms", "program": "VASP 6.6.1 for the supercells and the alignment of the band edges, and our DFT code for the host's permittivities, gap in HSE06 and competing phases, with our own scripts for the search, the relaxations and the size correction", "known_error": "As it's run here, against 45 measured levels of 3d metals on a site (19 in Si or Ge), this method was 0.21 eV off on average, or 17% of the gap (101% at worst), and mostly too high, where guessing mid-gap is 24% off. Any that it didn't find in the gap (8) count as at its edge. That missed our pass mark, since it often mistook the change from one guest to another. As it's run here, 30 levels of 3d metals were 0.19 eV from measured ones on average, or 22% of their mean depth, and mostly too high. Any that it didn't find in the gap (1) count as at its edge. The tests of the method as it's run here weren't blind: the calculation, and our rules for which values count, were refined after results on those cases had been seen, though nothing was fitted to them. With earlier builds and no larger supercell, a blind test passed our mark on 28 levels of Ti to Cu, nearly all in tetrahedral semiconductors, whose depths were 0.18 eV from measured ones on average (21% of the mean depth), though both in gaps of over 3.5 eV were 0.8 eV too high. Formation energies were checked only for 8 interstitial 3d metals in Si, and were 0.43 eV (16%) from measured ones on average, and mostly too low.", "formation_energies": "They are VASP's, all raised by 0.02 eV, which is our DFT code's difference from it on single points at a charge of −2, each with its own elements. That is because VASP's PAW files here are lighter."}, "values": {"host_band_gap_in_HSE06_eV": 3.06, "stable_charges": [1, 0, -1, -2], "further_charges_may_be_stable": true, "transition_levels": [{"charges": "+1/0", "above_valence_band_eV": 0.15, "below_conduction_band_eV": 2.9}, {"charges": "0/-1", "above_valence_band_eV": 0.24, "below_conduction_band_eV": 2.81}, {"charges": "-1/-2", "above_valence_band_eV": 0.69, "below_conduction_band_eV": 2.37}], "formation_energy_with_fermi_level_at_valence_band_top_eV": {"+4": 2.15, "+3": 1.99, "+2": 1.95, "+1": 1.95, "0": 2.1, "-1": 2.35, "-2": 3.03, "-3": 6.25, "-4": 9.25}, "formation_energy_with_fermi_level_in_mid_gap_eV": -0.02, "growth_for_these_energies": {"favours_the_defect": "most", "chemical_potentials_from_elements_at_0_K_eV": {"Ni": -1.31, "Ti": -8.05}, "in_equilibrium_with": ["O₂ gas at 1000 K and 1 bar", "solid NiO from the Materials Project", "solid PbO from the Materials Project"]}, "unpaired_electrons": {"+1": 1, "0": null, "-1": null, "-2": 2}, "capture_of_a_carrier": {"charge_before": -1, "captures": "electron", "zero_phonon_line_eV": 2.37, "relaxation_energy_eV": 0.78, "mean_phonon_energy_meV": 60, "huang_rhys_factor": 13.0, "classical_barrier_to_nonradiative_capture_eV": 0.81, "emission_peak_if_radiative_eV": 1.59, "emission_width_at_300_K_eV": 0.56}}, "bader_charges": {"method": "Bader's partition of r²SCAN's density in our DFT code, on VASP's structures and spins, in units of e. They are usually much smaller than formal charges.", "by_the_cell's_charge": {"+1": {"guest": 1.47, "atom_that_it_replaces": 2.28, "nearest_neighbours": [{"element": "O", "count": 5, "mean_charge": -1.14, "in_the_perfect_crystal": -1.25}]}, "0": {"guest": 1.54, "atom_that_it_replaces": 2.28, "nearest_neighbours": [{"element": "O", "count": 5, "mean_charge": -1.12, "in_the_perfect_crystal": -1.25}]}, "−1": {"guest": 1.48, "atom_that_it_replaces": 2.28, "nearest_neighbours": [{"element": "O", "count": 5, "mean_charge": -1.2, "in_the_perfect_crystal": -1.25}]}, "−2": {"guest": 1.3, "atom_that_it_replaces": 2.28, "nearest_neighbours": [{"element": "O", "count": 5, "mean_charge": -1.26, "in_the_perfect_crystal": -1.25}]}}}, "second_code": {"method": "Our DFT code repeated the stable states in r²SCAN as single points on VASP's structures and spins, with its own PAW files and its own energies of the elements. It then searched each for a lower electronic state, with the spin free and the atoms held. The structures, the band edges, any change in a larger supercell and any hydrogen-like estimate are taken from the first calculation, so those aren't checked.", "levels_above_valence_band": {"(+1/0)": {"VASP_eV": 0.15, "dft_eV": 0.2, "difference_as_percent_of_the_gap": 1.5}, "(0/−1)": {"VASP_eV": 0.24, "dft_eV": 0.21, "difference_as_percent_of_the_gap": -1.1}, "(−1/−2)": {"VASP_eV": 0.69, "dft_eV": 0.7, "difference_as_percent_of_the_gap": 0.4}}, "formation_energy_from_the_elements_in_mid_gap": {"VASP_eV": 6.7, "dft_eV": 6.72, "difference_as_percent": 0.3}, "search_by_charge": {"+1": "It found no state more than 0.05 eV lower.", "0": "It found no state more than 0.05 eV lower.", "−1": "It found no state more than 0.05 eV lower.", "−2": "It found no state more than 0.05 eV lower."}}}, "HSE06": {"method": {"name": "HSE06 supercell at one k-point, with the atoms relaxed from where r²SCAN left them after a search in PBEsol, and also from where the other hybrid did, and corrected for its size, with r²SCAN's changes of energy in a larger supercell of 115 atoms", "program": "Our DFT code, after the semilocal runs in VASP 6.6.1, with our own scripts for the search, the relaxations and the size correction", "known_error": "As it's run here, against 45 measured levels of 3d metals on a site (19 in Si or Ge), this method was 0.18 eV off on average, or 16% of the gap (101% at worst), where guessing mid-gap is 24% off. Any that it didn't find in the gap (7) count as at its edge. That missed our pass mark, since it often mistook the change from one guest to another. As it's run here, 30 levels of 3d metals were 0.18 eV from measured ones on average, or 21% of their mean depth. Any that it didn't find in the gap (5) count as at its edge. The tests of the method as it's run here weren't blind: the calculation, and our rules for which values count, were refined after results on those cases had been seen, though nothing was fitted to them."}, "values": {"host_band_gap_eV": 3.12, "stable_charges": null, "transition_levels": [{"charges": "+1/-1", "above_valence_band_eV": null, "below_conduction_band_eV": null}, {"charges": "-1/-2", "above_valence_band_eV": 0.38, "below_conduction_band_eV": 2.74}, {"charges": "-2/-3", "above_valence_band_eV": 2.92, "below_conduction_band_eV": 0.19}], "capture_of_a_carrier": {"charge_before": -1, "captures": "electron", "zero_phonon_line_eV": 2.74, "relaxation_energy_eV": 0.97, "mean_phonon_energy_meV": 54, "huang_rhys_factor": 17.9, "classical_barrier_to_nonradiative_capture_eV": 0.81, "emission_peak_if_radiative_eV": 1.77, "emission_width_at_300_K_eV": 0.61}}}, "DD-RSH-CAM": {"method": {"name": "DD-RSH-CAM supercell at one k-point, with the atoms relaxed from where r²SCAN left them after a search in PBEsol, and also from where the other hybrid did, and from its own state with a further hole, and corrected for its size, with r²SCAN's changes of energy in a larger supercell of 115 atoms", "program": "Our DFT code, after the semilocal runs in VASP 6.6.1, with our own scripts for the search, the relaxations and the size correction", "known_error": "As it's run here, against 42 measured levels of 3d metals on a site (19 in Si or Ge), this method was 0.23 eV off on average, or 19% of the gap (89% at worst), where guessing mid-gap is 24% off. Any that it didn't find in the gap (7) count as at its edge. That missed our pass mark, since it often mistook the change from one guest to another. It gave no value for 3 more. As it's run here, 27 levels of 3d metals were 0.44 eV from measured ones on average, or 51% of their mean depth. We count that as a miss. Any that it didn't find in the gap (7) count as at its edge. It gave no value for 3 more, which may be the harder ones. The tests of the method as it's run here weren't blind: the calculation, and our rules for which values count, were refined after results on those cases had been seen, though nothing was fitted to them."}, "values": {"host_band_gap_eV": 3.86, "stable_charges": null, "transition_levels": [{"charges": "+3/+1", "above_valence_band_eV": null, "below_conduction_band_eV": null}, {"charges": "+1/-1", "above_valence_band_eV": null, "below_conduction_band_eV": null}, {"charges": "-1/-2", "above_valence_band_eV": 0.73, "below_conduction_band_eV": 3.13}, {"charges": "-2/-3", "above_valence_band_eV": 3.0, "below_conduction_band_eV": 0.86}], "capture_of_a_carrier": {"charge_before": -3, "captures": "hole", "zero_phonon_line_eV": 3.0, "relaxation_energy_eV": 0.85, "mean_phonon_energy_meV": 80, "huang_rhys_factor": 10.6, "classical_barrier_to_nonradiative_capture_eV": 1.38, "emission_peak_if_radiative_eV": 2.16, "emission_width_at_300_K_eV": 0.64}}}}, "formation_energy_from_the_elements_in_mid_gap": {"about": "The guest comes from its element at 0 K, and any atom that it replaces returns to its own, so no compound limits their chemical potentials. The Fermi level is in the middle of HSE06's gap, and each method has its own lowest charge there. The elements have r²SCAN's structures and magnetic orders in each method, but for weak moments and moves worth under 0.05 eV, and any change that r²SCAN found in a larger supercell is added in each, unless the notes on HSE06 say otherwise. Unless it's noted otherwise, the r²SCAN and rev-vdW-DF2 values are VASP's, shifted by our DFT code's difference from it on single points in r²SCAN. The HSE06 value comes from the same code and supercells as its levels, with no dispersion forces. The rev-vdW-DF2 value comes from single points in VASP on r²SCAN's structures and spins, at each charge within 0.5 eV of the lowest in r²SCAN. HSE06's and rev-vdW-DF2's formation energies haven't been checked against measurements.", "r²SCAN": {"program": "VASP, shifted towards our DFT code", "charge": -2, "energy_eV": 6.72}, "HSE06": {"no_value": "It isn't settled in this method."}, "rev-vdW-DF2": {"program": "VASP, shifted towards our DFT code", "charge": -2, "energy_eV": 7.09}, "agreement": {"on_the_sign": "they agree", "spread_eV": 0.37, "spread_as_percent_of_the_mean_size": 5}}, "explaining_quantities": {"about": "These are for the first supercell, and the charges that came out stable, except those whose energy is only an estimate. Each functional relaxes from the last one's structure, and stops once it's predicted to gain under 8 meV more (16 in r²SCAN, after its first step), so distances may be a few hundredths of an Å off its own minimum, or still the last one's. One k-point can split bonds that should be equal, by as much as 6% for a soft centre in a narrow gap, and so a splitting of that size doesn't show a real distortion. A guest's move off its site may be false too. Orbitals are Kohn–Sham ones at the supercell's one k-point, which misses the band edges, and count from that functional's own valence-band top with no correction for the cell's charge, so they aren't transition levels. The nearest atoms needn't all be bonded.", "host_band_edges_on_r²SCAN's_structure_with_the_mean_potentials_aligned": {"r²SCAN": {"valence_band_top_eV": 0.0, "conduction_band_bottom_eV": 2.14}, "HSE06": {"valence_band_top_eV": -0.37, "conduction_band_bottom_eV": 2.69}}, "host_static_permittivity_in_r²SCAN_principal_values": [16.8, 52.2, 52.2], "r²SCAN": {"moments_and_shares": "within VASP's atomic spheres", "nearest_atoms_of_the_replaced_atom_Å": {"O": [1.76, 1.97, 1.97, 1.97, 1.97]}, "by_charge": {"+1": {"nearest_atoms_Å": {"O": [1.91, 1.91, 1.95, 1.95, 1.99]}, "guest_off_its_site_Å": 0.17, "largest_move_of_a_host_atom_Å": 0.66, "the_cell's_moment_μB": 1, "moment_on_the_guest_μB": 0.87, "highest_filled_orbital": {"eV": -0.47, "percent_on_the_guest": 12}, "lowest_empty_orbital": {"eV": 0.44, "percent_on_the_guest": 49}}, "0": {"is_settled": false, "no_atom_moved_in_this_functional": true, "nearest_atoms_Å": {"O": [1.81, 1.88, 1.9]}, "guest_off_its_site_Å": 0.21, "largest_move_of_a_host_atom_Å": 0.16, "the_cell's_moment_μB": 0, "highest_filled_orbital": {"eV": -0.46, "percent_on_the_guest": 2}, "lowest_empty_orbital": {"eV": 0.36, "percent_on_the_guest": 53}}, "-1": {"is_settled": false, "no_atom_moved_in_this_functional": true, "nearest_atoms_Å": {"O": [1.82, 1.98, 1.98, 2.03, 2.04]}, "guest_off_its_site_Å": 0.03, "largest_move_of_a_host_atom_Å": 0.09, "the_cell's_moment_μB": 3, "moment_on_the_guest_μB": 1.86, "highest_filled_orbital": {"eV": -0.28, "percent_on_the_guest": 34}, "lowest_empty_orbital": {"eV": 0.34, "percent_on_the_guest": 54}}, "-2": {"no_atom_moved_in_this_functional": true, "nearest_atoms_Å": {"O": [1.99, 2.02, 2.02, 2.03, 2.03]}, "guest_off_its_site_Å": 0.02, "largest_move_of_a_host_atom_Å": 0.24, "the_cell's_moment_μB": 2, "moment_on_the_guest_μB": 1.64, "highest_filled_orbital": {"eV": 0.12, "percent_on_the_guest": 64}, "lowest_empty_orbital": {"eV": 2.25, "percent_on_the_guest": 0}}}}, "HSE06": {"moments_and_shares": "Hirshfeld's and Voronoi's, in our DFT code", "nearest_atoms_of_the_replaced_atom_Å": {"O": [1.72, 1.98, 1.98, 1.98, 1.98]}, "by_charge": {"+1": {"is_settled": false, "nearest_atoms_Å": {"O": [1.94, 1.94, 2.04]}, "guest_off_its_site_Å": 0.21, "largest_move_of_a_host_atom_Å": 0.73, "the_cell's_moment_μB": 1, "moment_on_the_guest_μB": 0.95, "highest_filled_orbital": {"eV": -0.56, "percent_on_the_guest": 1}, "lowest_empty_orbital": {"eV": 1.33, "percent_on_the_guest": 47}}, "-1": {"is_settled": false, "nearest_atoms_Å": {"O": [1.8, 2.02, 2.02, 2.07, 2.07]}, "guest_off_its_site_Å": 0.02, "largest_move_of_a_host_atom_Å": 0.11, "the_cell's_moment_μB": 3, "moment_on_the_guest_μB": 1.91, "highest_filled_orbital": {"eV": -0.48, "percent_on_the_guest": 1}, "lowest_empty_orbital": {"eV": 1.16, "percent_on_the_guest": 29}}, "-2": {"is_settled": false, "nearest_atoms_Å": {"O": [1.99, 2.06, 2.06, 2.07, 2.07]}, "guest_off_its_site_Å": 0.02, "largest_move_of_a_host_atom_Å": 0.29, "the_cell's_moment_μB": 2, "moment_on_the_guest_μB": 1.73, "highest_filled_orbital": {"eV": -0.46, "percent_on_the_guest": 5}, "lowest_empty_orbital": {"eV": 3.25, "percent_on_the_guest": 0}}, "-3": {"is_settled": false, "nearest_atoms_Å": {"O": [2.02, 2.05, 2.05, 2.05, 2.05]}, "guest_off_its_site_Å": 0.03, "largest_move_of_a_host_atom_Å": 0.33, "the_cell's_moment_μB": 3, "moment_on_the_guest_μB": 1.73, "highest_filled_orbital": {"eV": 1.9, "percent_on_the_guest": 0}, "lowest_empty_orbital": {"eV": 3.37, "percent_on_the_guest": 0}}}}, "DD-RSH-CAM": {"moments_and_shares": "Hirshfeld's and Voronoi's, in our DFT code", "nearest_atoms_of_the_replaced_atom_Å": {"O": [1.71, 1.98, 1.98, 1.98, 1.98]}, "by_charge": {"+3": {"is_settled": false, "nearest_atoms_Å": {"O": [2.0, 2.02, 2.04, 2.11, 2.16]}, "guest_off_its_site_Å": 0.13, "largest_move_of_a_host_atom_Å": 0.8, "the_cell's_moment_μB": 3, "moment_on_the_guest_μB": 1.86, "highest_filled_orbital": {"eV": -0.65, "percent_on_the_guest": 0}, "lowest_empty_orbital": {"eV": 1.68, "percent_on_the_guest": 1}}, "+1": {"is_settled": false, "nearest_atoms_Å": {"O": [2.0, 2.04, 2.05, 2.12, 2.15]}, "guest_off_its_site_Å": 0.14, "largest_move_of_a_host_atom_Å": 0.78, "the_cell's_moment_μB": 1, "moment_on_the_guest_μB": 1.84, "highest_filled_orbital": {"eV": -0.47, "percent_on_the_guest": 0}, "lowest_empty_orbital": {"eV": 1.08, "percent_on_the_guest": 0}}, "-1": {"is_settled": false, "nearest_atoms_Å": {"O": [1.96, 2.06, 2.06, 2.06, 2.06]}, "guest_off_its_site_Å": 0.08, "largest_move_of_a_host_atom_Å": 0.17, "the_cell's_moment_μB": 3, "moment_on_the_guest_μB": 1.86, "highest_filled_orbital": {"eV": -0.5, "percent_on_the_guest": 0}, "lowest_empty_orbital": {"eV": 2.14, "percent_on_the_guest": 3}}, "-2": {"is_settled": false, "nearest_atoms_Å": {"O": [1.99, 2.08, 2.08, 2.08, 2.08]}, "guest_off_its_site_Å": 0.04, "largest_move_of_a_host_atom_Å": 0.33, "the_cell's_moment_μB": 2, "moment_on_the_guest_μB": 1.84, "highest_filled_orbital": {"eV": -0.5, "percent_on_the_guest": 0}, "lowest_empty_orbital": {"eV": 3.97, "percent_on_the_guest": 0}}, "-3": {"is_settled": false, "nearest_atoms_Å": {"O": [2.0, 2.07, 2.07, 2.07, 2.08]}, "guest_off_its_site_Å": 0.06, "largest_move_of_a_host_atom_Å": 0.35, "the_cell's_moment_μB": 3, "moment_on_the_guest_μB": 1.84, "highest_filled_orbital": {"eV": 1.16, "percent_on_the_guest": 0}, "lowest_empty_orbital": {"eV": 4.08, "percent_on_the_guest": 0}}}}}, "structure": {"host": {"relaxed_in": "r²SCAN", "relaxed_by": "our DFT code", "cell": {"a": 3.842, "c": 4.483}, "sites": [["Pb", "1a", 0, 0, 0], ["Ti", "1b", 0.5, 0.5, 0.4515], ["O", "1b", 0.5, 0.5, 0.8398], ["O", "2c", 0.5, 0, 0.3487]], "starting_structure": "a measured one from the Crystallography Open Database"}, "defect_in_r²SCAN": {"supercell_vectors_Å": [[7.685, -3.842, 4.483], [3.842, 7.685, -4.483], [-3.842, 7.685, 4.483]], "the_16_nearest_atoms_from_the_guest_by_charge_Å": {"+1": [["O", 1.85, -0.06, -0.47], ["O", -0.05, 1.85, -0.47], ["O", -1.93, -0.02, -0.23], ["O", -0.02, -1.93, -0.23], ["O", 0.4, 0.39, 1.91], ["O", -0.09, -0.11, -2.67], ["Pb", -1.98, 1.8, -1.86], ["Pb", 1.82, -1.97, -1.88], ["Pb", -1.94, -1.92, -1.81], ["Pb", 1.82, 1.82, -2.03], ["Pb", -1.89, 1.8, 2.54], ["Pb", 1.79, -1.92, 2.58], ["Ti", 3.71, -0.02, 0.11], ["Ti", -0.02, 3.72, 0.08], ["Pb", 1.79, 1.79, 2.78], ["Pb", -2.01, -2.02, 2.56]], "0, not settled": [["O", 0.02, 0.02, 1.81], ["O", 0.0, 1.87, -0.25], ["O", -1.87, 0.0, -0.24], ["O", 1.87, 0.0, -0.24], ["O", 0.0, -1.88, -0.25], ["O", 0.0, -0.02, -2.51], ["Pb", -1.9, -1.91, -1.8], ["Pb", 1.9, 1.9, -1.82], ["Pb", -1.91, 1.9, -1.81], ["Pb", 1.9, -1.92, -1.82], ["Pb", 1.85, 1.85, 2.57], ["Pb", -1.87, 1.86, 2.59], ["Pb", 1.87, -1.88, 2.6], ["Pb", -1.88, -1.88, 2.6], ["Ti", 3.83, 0.0, 0.22], ["Ti", 0.01, 3.84, 0.19]], "-1, not settled": [["O", 0.0, -0.01, 1.82], ["O", -1.92, 0.0, -0.49], ["O", 1.92, 0.0, -0.48], ["O", 0.0, -1.98, -0.46], ["O", 0.0, 1.99, -0.46], ["O", 0.01, 0.0, -2.82], ["Pb", 1.87, -1.89, -2.02], ["Pb", -1.87, -1.89, -2.02], ["Pb", 1.86, 1.9, -2.01], ["Pb", -1.86, 1.9, -2.02], ["Pb", 1.86, 1.9, 2.39], ["Pb", -1.87, -1.89, 2.4], ["Pb", 1.88, -1.89, 2.4], ["Pb", -1.88, 1.91, 2.41], ["Ti", -3.82, 0.01, -0.04], ["Ti", 3.82, 0.0, -0.02]], "-2": [["O", 0.01, 0.0, 1.99], ["O", -1.97, 0.0, -0.44], ["O", 0.0, -1.98, -0.43], ["O", 1.98, 0.0, -0.42], ["O", 0.01, 1.99, -0.42], ["O", 0.01, 0.0, -2.8], ["Pb", -1.87, 1.88, -1.97], ["Pb", 1.87, -1.88, -1.97], ["Pb", -1.88, -1.88, -1.98], ["Pb", 1.87, 1.89, -1.97], ["Pb", 1.82, 1.82, 2.36], ["Pb", -1.81, -1.82, 2.38], ["Pb", 1.84, -1.83, 2.38], ["Pb", -1.83, 1.85, 2.39], ["Ti", -3.83, 0.02, -0.01], ["Ti", 3.84, 0.0, 0.0]]}}}, "notes": {"on all the methods": ["Charges from +4 to −4 were calculated, in a supercell of 60 atoms whose images lie 9.7 Å apart. There, at one mean-value k-point, away from Γ, VASP relaxed 163 defect structures with PBEsol, and then, with r²SCAN, the best at each charge that the defect held. A relaxation stops, often at its first step in the second functional, once it is predicted to gain under 4 meV more in the first or 8 meV in the second (16 after its first step), and that gain is counted. One that runs out of steps may have up to 50 meV left. The size correction (after Kumagai and Oba) uses a static permittivity of 17 to 52 by axis. Of the structures in PBEsol, 84 began from random distortions, at charges of +4, +3, +2, +1, 0, −1, −2, −3 and −4, and 16 of these came to no usable end. Where PBEsol left other forms near the best there, the lowest few were relaxed in r²SCAN too. Next, nine in PBEsol began from the best structure of a nearby charge. Last, at +1, eleven in PBEsol began with two of the host's O atoms joined. That stage found no clearly lower state that is counted.", "Only the nearest neighbours are listed, so longer bonds may be left out.", "Every value leaves out spin–orbit coupling, which in r²SCAN narrows the host's gap by 0.02 eV (1%).", "The host was relaxed with its symmetry kept. On a coarser k-mesh that both codes took, VASP's gap with the supercell's PAW files differs from our DFT code's in HSE06 by −0.065 eV (−2.1%), and in DD-RSH-CAM by −0.062 eV (−1.7%). The conduction-band bottom is set by our DFT code's gap, so depths below it from VASP's cells would change by as much against VASP's own.", "DD-RSH-CAM's share of exact exchange comes from the electronic permittivity in r²SCAN, and wasn't made self-consistent. Fitted to the screening in the random-phase approximation on r²SCAN's bands, its inverse range is 1.40 Å⁻¹.", "The search can still miss a lower structure. In 91 settled defects of a random sample, twelve further random starting structures at each charge that they held lowered the least energy at some Fermi level by over 0.1 eV in 11, in r²SCAN's first supercell. The median of those falls was 0.4 eV (17% of the gap), and the largest 1.9 eV. Counting unstable charges too, 27 of 424 states fell by over 0.1 eV. This record's values include no such further random structures.", "To scale any error here, 0.1 eV is 3.3% of this crystal's gap in HSE06. The tests and other runs of ours that the methods' notes cite mostly used earlier builds of the programs."], "on r²SCAN": ["Aligned by the mean electrostatic potential, HSE06's valence-band top lies 0.37 eV below r²SCAN's, and its conduction-band bottom 0.55 eV above r²SCAN's, whose gap is 2.14 eV with the supercell's settings. Unless it is said below, a deep level stays put while those edges move, so its depth changes by that edge's shift.", "With r²SCAN, VASP also relaxed the states that are stable or nearly so in a larger supercell, of 115 atoms whose images lie 12.2 Å apart, and corrected them likewise. That changed their energies by +0.10 eV at +4, +0.08 eV at +3, −0.06 eV at +2, −0.06 eV at +1, +0.01 eV at 0, +0.01 eV at −1, +0.04 eV at −2, +0.07 eV at −3 and +0.03 eV at −4. The results include those changes, while the structures and the relaxation that follows a capture are the first cell's. Any other charge takes the change of the nearest one that was repeated. Counting from the valence-band top, the first cell alone gave (+3/+1) at 0.05 eV; (+1/0) at 0.09 eV; (0/−1) at 0.25 eV; (−1/−2) at 0.65 eV.", "At a charge of −2, with two unpaired electrons and 83% of the atoms' spin on one Ni, it has 5 O at 1.99 to 2.03 Å, where Ti had 5 O at 1.74 to 1.98 Å. At a charge of −1, with three unpaired electrons and 65% of the atoms' spin on one Ni, it has 5 O at 1.82 to 2.04 Å, where Ti had 5 O at 1.74 to 1.98 Å. At a charge of 0, it has 5 O at 1.81 to 1.90 Å, where Ti had 5 O at 1.74 to 1.98 Å. At a charge of +1, with one unpaired electron and 73% of the atoms' spin on one Ni, it has 5 O at 1.91 to 1.99 Å, where Ti had 5 O at 1.74 to 1.98 Å.", "At a charge of −4 it or the atoms near it can rearrange, but the best such structure that was found misses being stable by 0.10 eV where it comes nearest: it has 2 O at 1.84 Å, where Ti had 5 O at 1.74 to 1.98 Å (of which 3 O are now 2.52 to 3.18 Å away), and lies 1.2 Å off the site.", "At a charge of −1 the defect can capture an electron from the conduction-band bottom, which frees 2.37 eV. The atoms then move, by 3.0 amu^½ Å in mass-weighted distance, and give 0.78 eV to phonons, so the emission peaks at 1.59 eV. Of that relaxation, 0.32 eV is the correction for the cell's size, mostly for the ions' polarisation beyond it. The motion and its forces are only those within the cell. By the forces that set off that motion, the phonons' mean energy is 60 meV, and so the Huang–Rhys factor is 13. That makes the band 0.51 eV wide at half its height in the cold, and 0.56 eV at 300 K. The two states' parabolas cross 0.81 eV up, which is the classical barrier to capture without light. Any error in HSE06's gap passes into these energies. Stiff modes rule the phonons' mean energy, so the Huang–Rhys factor is a lower bound. This isn't the light of a transition within Ni's own d or f shells, which wasn't calculated. In our tests of an earlier version of this method in GaN, emission peaks were 0.15 to 0.9 eV too low, or 4 to 26% of its gap.", "Where Ni has a partly filled d or f shell, its levels are less sure, since r²SCAN misplaces such a shell. The spin isn't settled, since in the first supercell, with four unpaired electrons the charge of 0 lies only about 0.05 eV higher than with none; and with one unpaired electron the charge of −1 lies only about 0.10 eV higher than with three. At a charge of −4 a state with two unpaired electrons lay lowest in PBEsol, but had some of its charge in a band. So the one that was kept, with no unpaired electrons, may be an excited state, and that charge more stable than it seems. At a charge of −3 a state with three unpaired electrons lay lowest in PBEsol, but had some of its charge in a band. So the one that was kept, with one unpaired electron, may be an excited state, and that charge more stable than it seems. No sure result came of the search for a distortion that traps a hole at a charge of −4, so a lower state at a charge of −3 may have been missed.", "These further numbers aren't settled. At a charge of −3 the search for a trapped hole found one that is bound by 2.31 eV, but its level reached the gap's other edge, where this method can't follow it. The distortion that traps the hole costs 0.49 eV, so that its light would peak at 0.26 eV.", "O₂ is taken as no richer than at 1000 K and 1 bar, and all else is at 0 K. With the Fermi level less than 1.54 eV below the conduction-band bottom its energy is below zero, so it would form until it had pushed the Fermi level back.", "At a charge of +4, +3 and +2, where it isn't stable, the last carriers may be the band's own, which only so small a cell holds near the defect. The level (+1/0) lies inside r²SCAN's own valence band, and would leave the gap if it moved with that edge to HSE06's. The charge 0 is stable by only 0.05 eV, which is within this method's error, so it may not be stable at all. In such a compound of Pb and Ti, HSE06's gap may be too wide as well as too narrow, and the levels' depths err with it. The edges' error also passes into the formation energies of charged states, and of those with a shallow or localised carrier.", "The chemical potentials rest on energies at 0 K in r²SCAN, by our DFT code, of the elements, the host and any competing phases, each relaxed within its symmetry and searched for lower magnetic states in small cells. Those phases were picked from lists of known and predicted crystals by earlier calculations and learned potentials' estimates, so one may have been missed. Unmeasured cells that seem to be only the host with a little of the guest weren't counted."], "on HSE06": ["Our DFT code then relaxed the perfect cell and 21 of the defect's structures in HSE06, on the same lattice. The perfect cell's atoms moved by up to 0.04 Å, which gained 0.22 eV, and the defect's structures were given the same moves beforehand. The valence-band top and the gap of 3.12 eV are HSE06's by our DFT code for the crystal's own cell, whose atoms were relaxed likewise, but on a k-mesh and with its symmetry kept. That widened the gap by 0.06 eV.", "At each structure's end our DFT code searched for a lower electronic state, with the net spin free. The atoms were held in that search, so it can miss a state that is lower only once they have moved. At a charge of +4 the state that counts is that search's, with opposed moments and no net spin, and lies 0.21 eV below the state with no net spin from which the search began, which is part of its gain on relaxing.", "At a charge of +4 the defect was also relaxed from the structure and spin that it first had in DD-RSH-CAM, which gave no clearly lower state that it holds tightly. At a charge of +3 the defect was also relaxed from the structure and spin that it first had in DD-RSH-CAM, which gave no clearly lower state that it holds tightly. At a charge of +2 the defect was also relaxed from the structure and spin that it first had in DD-RSH-CAM, which gave no clearly lower state that it holds tightly. At a charge of +1 the defect was also relaxed from the structure and spin that it first had in DD-RSH-CAM, which gave no clearly lower state that it holds tightly.", "With r²SCAN, VASP also relaxed the states that are stable or nearly so in a larger supercell, of 115 atoms whose images lie 12.2 Å apart, and corrected them likewise. That changed their energies by +0.10 eV at +4, +0.08 eV at +3, −0.06 eV at +2, −0.06 eV at +1, +0.01 eV at 0, +0.01 eV at −1, +0.04 eV at −2, +0.07 eV at −3 and +0.03 eV at −4. HSE06 wasn't run in that cell, and its energies at those charges are given the same changes. Any other charge takes the change of the nearest one that was repeated.", "As the Fermi level rises through the gap, the defect's charge seems to go from +1 to −1, then −2, then −3. (+1/−1) isn't settled: at a charge of 0, a further hole may well be held like the one before it, but this method can't show by how much. Whatever that state's energy, the charges +1 and −1 cross 0.07 eV above the valence-band top and 3.04 eV below the conduction-band bottom, so the acceptor level is at least that deep. The charge of +1 may not be stable at all, since the state at a charge of 0 may lie lower. (−1/−2) lies 0.38 eV above the valence-band top and 2.74 eV below the conduction-band bottom. (−2/−3) lies 2.92 eV above the valence-band top and 0.19 eV below the conduction-band bottom.", "Counting from the valence-band top, the study from r²SCAN's energies, in HSE06's gap of 3.06 eV on r²SCAN's structure, has (+1/0) at 0.15 eV; (0/−1) at 0.25 eV; (−1/−2) at 0.69 eV.", "At a charge of −2, with two unpaired electrons and 86% of the atoms' spin on one Ni, it has 5 O at 1.99 to 2.07 Å, where Ti had 5 O at 1.70 to 1.98 Å. At a charge of −1, with three unpaired electrons and 64% of the atoms' spin on one Ni, it has 5 O at 1.80 to 2.07 Å, where Ti had 5 O at 1.70 to 1.98 Å. At a charge of −3, with three unpaired electrons and 83% of the atoms' spin on one Ni and one Ti, it has 5 O at 2.02 to 2.05 Å, where Ti had 5 O at 1.70 to 1.98 Å.", "At a charge of +4 it can rearrange, but the best such structure that was found misses being stable by 0.59 eV where it comes nearest: it has 5 O at 1.87 to 2.01 Å, where Ti had 5 O at 1.70 to 1.98 Å, and 4 O atoms have moved 0.6 to 0.8 Å off their sites.", "The defect's own relaxation in HSE06 gained 0.31 eV at +4, 0.13 eV at +3, 0.25 eV at +2, 0.07 eV at +1, 0.10 eV at 0, 0.04 eV at −1, 0.06 eV at −2, 0.20 eV at −3 and 0.36 eV at −4.", "At a charge of −1 the defect can capture an electron from the conduction-band bottom, which frees 2.74 eV. The atoms then move, by 4.0 amu^½ Å in mass-weighted distance, and give 0.97 eV to phonons, so the emission peaks at 1.77 eV. Of that relaxation, 0.35 eV is the correction for the cell's size, mostly for the ions' polarisation beyond it. The motion and its forces are only those within the cell. By the forces that set off that motion, the phonons' mean energy is 54 meV, and so the Huang–Rhys factor is 18. That makes the band 0.54 eV wide at half its height in the cold, and 0.61 eV at 300 K. The two states' parabolas cross 0.81 eV up, which is the classical barrier to capture without light. Any error in HSE06's gap passes into these energies. Stiff modes rule the phonons' mean energy, so the Huang–Rhys factor is a lower bound. This isn't the light of a transition within Ni's own d or f shells, which wasn't calculated. This hybrid's light, as it's calculated here, wasn't checked against measurement.", "Where Ni has a partly filled d or f shell, its levels are less sure, since its starting structures and spins come from semilocal functionals, and a hybrid too can misplace such a shell. That near the conduction-band bottom, and at so high a charge, (−2/−3) may not lie in the gap at all, given the error of the correction for the cell's size. No sure result came of the search for a distortion that traps a hole at a charge of −4, so a lower state at a charge of −3 may have been missed.", "These further numbers aren't settled. By HSE06's own states, at +4, +3, +2, +1, 0, −1, −2, −3 and −4, (0/−1) lies 0.15 eV inside the valence band.", "In such a compound of Pb and Ti, HSE06's gap may be too wide as well as too narrow, and the levels' depths err with it.", "The search can miss holes that are trapped on separate anions, and the hybrid was given a further start for them only where its notes say so, on one choice of atoms. So a state with several holes may lie lower than any here, by some tenths of an eV or more, which would move or add levels on the valence band's side."], "on DD-RSH-CAM": ["Our DFT code then relaxed the perfect cell and 21 of the defect's structures in DD-RSH-CAM, on the same lattice. The perfect cell's atoms moved by up to 0.05 Å, which gained 0.43 eV, and the defect's structures were given the same moves beforehand. The valence-band top and the gap of 3.86 eV are DD-RSH-CAM's by our DFT code for the crystal's own cell, whose atoms were relaxed likewise, but on a k-mesh and with its symmetry kept. That widened the gap by 0.10 eV. DD-RSH-CAM's share of exact exchange falls from 100% at short range to 17% at long range, which is the inverse of the crystal's electronic permittivity, and is half way between at 0.3 Å. Where a band edge is made of d levels whose shell isn't full, DD-RSH-CAM's gap can be far too wide: by 1 to 3 eV in the monoxides from MnO to NiO (Liu et al., 2020, J. Phys.: Condens. Matter 32, 015502). In our tests it is 0.7 eV too wide in TiO₂, whose shell is empty, and in LiCoO₂, whose cobalt has no moment, it is 6.5 eV where HSE06 gives 4.2.", "At each structure's end our DFT code searched for a lower electronic state, with the net spin free. The atoms were held in that search, so it can miss a state that is lower only once they have moved. At a charge of +4 the state that counts is that search's, with four unpaired electrons, and lies 2.34 eV below the state with no net spin from which the search began, which is part of its gain on relaxing. At a charge of +3 the state that counts is that search's, with three unpaired electrons, and lies 0.04 eV below the state with one unpaired electron from which the search began, which is part of its gain on relaxing. At a charge of +2 the state that counts is that search's, with four unpaired electrons, and lies 2.27 eV below the state with no net spin from which the search began, which is part of its gain on relaxing.", "At a charge of +3 the defect was also relaxed from the structure and spin that it first had in HSE06, which gave no clearly lower state that it holds tightly. At a charge of +2 the defect was also relaxed from the structure and spin that it first had in HSE06, which gave no clearly lower state that it holds tightly. At a charge of +1 the defect was also relaxed from the structure and spin that it first had in HSE06, which gave no clearly lower state that it holds tightly. At a charge of 0 the defect was also relaxed from this hybrid's state at a charge of −1, with a further hole put on another O nearby, which gave the state that counts, whose gain on relaxing is from there. It takes the larger supercell's change at −1, whatever is said of its own charge.", "With r²SCAN, VASP also relaxed the states that are stable or nearly so in a larger supercell, of 115 atoms whose images lie 12.2 Å apart, and corrected them likewise. That changed their energies by +0.10 eV at +4, +0.08 eV at +3, −0.06 eV at +2, −0.06 eV at +1, +0.01 eV at 0, +0.01 eV at −1, +0.04 eV at −2, +0.07 eV at −3 and +0.03 eV at −4. DD-RSH-CAM wasn't run in that cell, and its energies at those charges are given the same changes. Any other charge takes the change of the nearest one that was repeated.", "As the Fermi level rises through the gap, the defect's charge seems to go from +3 to +1, then −1, then −2, then −3. (+3/+1) isn't settled, and came out 0.11 eV above the valence-band top and 3.75 eV below the conduction-band bottom. It takes more than one electron at once (negative U), and there the charge +2 lies 0.33 eV higher. (+1/−1) isn't settled: at a charge of 0, a further hole may well be held like the one before it, but this method can't show by how much. Whatever that state's energy, the charges +1 and −1 cross 0.24 eV above the valence-band top and 3.62 eV below the conduction-band bottom, so the acceptor level is at least that deep. The charge of +1 may not be stable at all, since the state at a charge of 0 may lie lower. (−1/−2) lies 0.73 eV above the valence-band top and 3.13 eV below the conduction-band bottom. (−2/−3) lies 3.00 eV above the valence-band top and 0.86 eV below the conduction-band bottom.", "Counting from the valence-band top, the study from r²SCAN's energies, in HSE06's gap of 3.1 eV, has (+1/0) at 0.15 eV; (0/−1) at 0.25 eV; (−1/−2) at 0.69 eV. That puts (+1/0) 2.90 eV, (0/−1) 2.81 eV and (−1/−2) 2.37 eV below HSE06's conduction-band bottom.", "At a charge of −2, with two unpaired electrons and 92% of the atoms' spin on one Ni, it has 5 O at 1.99 to 2.08 Å, where Ti had 5 O at 1.69 to 1.98 Å. At a charge of −1, with three unpaired electrons and 89% of the atoms' spin on one Ni and one O, it has 5 O at 1.96 to 2.06 Å, where Ti had 5 O at 1.69 to 1.98 Å. At a charge of −3, with three unpaired electrons and 89% of the atoms' spin on one Ni and one Ti, it has 5 O at 2.00 to 2.08 Å, where Ti had 5 O at 1.69 to 1.98 Å. At a charge of +1, with one unpaired electron and 63% of the atoms' spin on one Ni, it has 5 O at 2.00 to 2.15 Å, where Ti had 5 O at 1.69 to 1.98 Å, and one O atom has moved 0.8 Å off its site. At a charge of +3, with three unpaired electrons and 85% of the atoms' spin on one Ni and one O, it has 5 O at 2.00 to 2.16 Å, where Ti had 5 O at 1.69 to 1.98 Å, and 4 O atoms have moved 0.6 to 0.8 Å off their sites.", "The defect's own relaxation in DD-RSH-CAM gained 2.53 eV at +4, 1.11 eV at +3, 2.40 eV at +2, 1.05 eV at +1, 0.36 eV at 0, 0.47 eV at −1, 0.14 eV at −2, 0.71 eV at −3 and 0.88 eV at −4.", "At a charge of −3 the defect can capture a hole from the valence-band top, which frees 3.00 eV. The atoms then move, by 2.1 amu^½ Å in mass-weighted distance, and give 0.85 eV to phonons, so the emission peaks at 2.16 eV. Of that relaxation, 0.08 eV is the correction for the cell's size, mostly for the ions' polarisation beyond it. The motion and its forces are only those within the cell. By the forces that set off that motion, the phonons' mean energy is 80 meV, and so the Huang–Rhys factor is 11. That makes the band 0.61 eV wide at half its height in the cold, and 0.64 eV at 300 K. The two states' parabolas cross 1.4 eV up, which is the classical barrier to capture without light. Any error in DD-RSH-CAM's gap passes into these energies. Stiff modes rule the phonons' mean energy, so the Huang–Rhys factor is a lower bound. This isn't the light of a transition within Ni's own d or f shells, which wasn't calculated. This hybrid's light, as it's calculated here, wasn't checked against measurement.", "Where Ni has a partly filled d or f shell, its levels are less sure, since its starting structures and spins come from semilocal functionals, and a hybrid too can misplace such a shell. That near the valence-band top, and at so high a charge, (+3/+1) may not lie in the gap at all, given the error of the correction for the cell's size. No sure result came of the search for a distortion that traps a hole at a charge of −4, so a lower state at a charge of −3 may have been missed.", "These further numbers aren't settled. By DD-RSH-CAM's own states, at +4, +3, +2, +1, 0, −1, −2, −3 and −4, (0/−1) lies 0.04 eV inside the valence band.", "The search can miss holes that are trapped on separate anions, and the hybrid was given a further start for them only where its notes say so, on one choice of atoms. So a state with several holes may lie lower than any here, by some tenths of an eV or more, which would move or add levels on the valence band's side."]}, "run_times": ["HSE06 single point, with a search for lower states, in our DFT code, 2 runs (60 atoms): 463 to 646 s each on 8 vCPUs (Intel Xeon).", "HSE06 relaxation, with a search for lower states, in our DFT code, 22 runs (60 atoms): 222 to 6,422 s each on 8 vCPUs (AMD EPYC, Intel Xeon).", "HSE06 band edges of the host in our DFT code (5 atoms): 8 s on 16 vCPUs (AMD EPYC).", "HSE06 relaxation of the host's own cell in our DFT code (5 atoms): 46 s on 8 vCPUs (Intel Xeon).", "HSE06 band edges of the host in our DFT code (5 atoms): 23 s on 8 vCPUs (Intel Xeon).", "DD-RSH-CAM single point, with a search for lower states, in our DFT code, 2 runs (60 atoms): 418 to 1,920 s each on 8 vCPUs (AMD EPYC, Intel Xeon).", "DD-RSH-CAM relaxation, with a search for lower states, in our DFT code, 23 runs (60 atoms): 459 to 21,853 s each on 8 vCPUs (AMD EPYC, Intel Xeon).", "DD-RSH-CAM band edges of the host in our DFT code (5 atoms): 13 s on 16 vCPUs (AMD EPYC).", "DD-RSH-CAM relaxation of the host's own cell in our DFT code (5 atoms): 74 s on 8 vCPUs (Intel Xeon).", "DD-RSH-CAM band edges of the host in our DFT code (5 atoms): 29 s on 8 vCPUs (AMD EPYC).", "HSE06 single point of a reference in our DFT code, 2 runs (1 to 2 atoms): 37 to 104 s each on 8 vCPUs (AMD EPYC).", "r²SCAN single point, with a search for lower states, in our DFT code, 5 runs (60 atoms): 53 to 589 s each on 8 vCPUs (Intel Xeon).", "r²SCAN single point of a reference in our DFT code, 2 runs (1 to 2 atoms): 5 to 6 s each on 8 vCPUs (AMD EPYC)."]}